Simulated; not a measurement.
{"formula": "K3PbNp3S8", "space_group": "R-3m", "property": "plasma frequency and Fermi velocity", "method": {"name": "r²SCAN+rVV10", "program": "The DFT code and BoltzTraP2 26.3.1", "known_error": "In our tests on 28 metals, its plasma frequencies missed the measured ones by 13% in the median and were mostly too high, most of all in the magnets Fe and FeSn, at 1.7 and 2.6 times the measured."}, "notes": ["BoltzTraP2 interpolated the bands from 417 irreducible k-points. The sums over the Fermi surface are at 300 K, without spin–orbit coupling. The plasma frequency is Drude's, unscreened. All electrons are taken to have one mean free path λ, which isn't calculated. Correlations that make electrons heavier are left out.", "In reality an actinide's 5f bands are much changed by spin–orbit coupling and by correlation, which are left out, so these figures are only a rough guide wherever those bands reach the Fermi level.", "These are the figures of the magnetic order that is given, and can change much with that order.", "The remaining notes are on the crystal's structure and ground state.", "A partly filled 5f shell has several states in r²SCAN, and a calculation can end in one that is up to 0.1 eV per atom above the lowest, with another gap and another ranking of the magnetic orders.", "The ground state's moments on neptunium are the spins alone, without the orbital moments that spin–orbit coupling brings. The real moments on neptunium, and their order, may be quite different, or they may vanish.", "r²SCAN puts the filled 5f levels of neptunium too high and the empty ones too low, which can close a gap, and then makes its magnetic order unreliable.", "r²SCAN+rVV10 can give a metal moments that are too large, or that the real one lacks, and can choose the wrong order."], "caution": "Some of these results are doubtful; see the notes after them.", "values": {"plasma_frequency_eV": 0.54, "rms_fermi_velocity_1e5_m_per_s": 1.04, "resistivity_times_mean_free_path_1e-16_ohm_m2": 191, "lowest_plasma_frequency_eV": 0.05, "highest_plasma_frequency_eV": 0.66, "resistivity_times_mean_free_path_along_best_axis_1e-16_ohm_m2": 128, "resistivity_times_mean_free_path_along_worst_axis_1e-16_ohm_m2": null, "spin_polarisation_of_current_percent": 100}, "structure": {"cell": {"a": 8.213, "c": 21.608}, "sites": [["K", "9d", 0.5, 0, 0.5], ["Pb", "3a", 0, 0, 0], ["Np", "9e", 0.5, 0, 0], ["S", "6c", 0, 0, 0.2644], ["S", "18h", 0.1555, 0.8445, 0.5988]], "relaxed_in": "r²SCAN+rVV10", "starting_structure": "a calculated one from the Alexandria database"}, "ground_state": {"method": "r²SCAN+rVV10", "program": "dft", "energy_above_hull_meV_per_atom": 38, "magnetic_order": "ferromagnetic", "kind_of_order_is_decided_in_this_method": false}, "notes_on_the_results": {"notes": ["The plasma frequency is 0.66 eV in the ab plane and 0.05 along c, with a root mean square of 0.54.", "The resistivity times λ is 128 × 10⁻¹⁶ Ω m² in the ab plane and 12000 along c, with a harmonic mean of 191. A product of over 999 isn't given as a value, since it is only rough, and the k-mesh's noise can make it far too low.", "The mean plasma frequency is 0.54 eV for the majority spin and 0.00 eV for the minority spin, which add in squares. In these sums the two spins have 0.29 and 0.00 states per eV and atom. With one relaxation time, the current's spin polarisation is 100%, in favour of the majority spin.", "A plasma frequency under 0.2 eV may be mostly the k-mesh's noise.", "In this method it has few carriers, whose number rests on a slight overlap of the bands, so these figures are only rough.", "The remaining notes are on the crystal's structure and ground state.", "The magnetic order is undecided, since the lowest states are too close to rank with confidence.", "The gap depends on the order: in r²SCAN+rVV10 and on the same k-points, another state, with opposed spins and no net moment, has a gap of 0.38 eV."]}, "run_times": {"this_property": ["r²SCAN+rVV10 single point with band energies, 7 runs (15 atoms, 400 k-points, spin-polarised): from 2.9 min (bands at 65 k-points) to 5.7 min (bands at 320 k-points) on 16 vCPUs (Intel Xeon), summing to 29 min.", "BoltzTraP2, band interpolation and Boltzmann transport, 4 runs (15 atoms, 4 bands): from 2 s (417 irreducible k-points) to 4 s (65 irreducible k-points) on 4 vCPUs (AMD EPYC), summing to 12 s.", "Together these used 7.8 vCPU-hours."]}}